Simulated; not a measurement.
{"formula": "Ir2Zn2B", "space_group": "Cmcm", "property": "surface energy and work function", "of": {"face": "(0 2 1)", "terminations": ["Zn, with Zn at 0.47 Å and Zn at 0.89 Å beneath it as cut", "Zn, with Zn at 0.42 Å and IrZn at 0.59 Å beneath it as cut"]}, "method": {"name": "r²SCAN on a slab", "program": "dft", "known_error": "In our r²SCAN tests, work functions were 0.2 eV too low on average and up to 0.7 (37 faces of 16 crystals), and five elements' mean surface energies within 21% of measurement; compounds' are untested."}, "notes": ["The surface stress is rough: in our test on one face of a metal, it went from 0.8 to 1.9 N/m with the mesh and the thickness.", "The cut breaks 29.8 Ir–Zn (2.57 to 2.95 Å), 14.9 Zn–Zn (2.64 to 2.76 Å) and 2.1 Zn–B (2.76 Å) bonds per nm², for the two new faces together.", "The slab's two sides differ, so its energy and stress are their means, and any pair of numbers is in the order of the terminations.", "The slab is bare and stoichiometric. A learned potential (PET-OMat) chose its cut and starting positions, from which r²SCAN relaxed it, with its middle held. A reconstruction may have been missed, and no other thickness was tried.", "The values leave out spin–orbit coupling."], "structure": {"cell": {"a": 2.818, "b": 26.475, "c": 10.176}, "sites": [["Ir", "4c", 0, 0.3283, 0.25], ["Ir", "4c", 0, 0.5197, 0.25], ["Ir", "8f", 0, 0.3312, 0.5315], ["Ir", "8f", 0, 0.4254, 0.1088], ["Zn", "4a", 0, 0, 0], ["Zn", "4c", 0, 0.18, 0.25], ["Zn", "8f", 0, 0.0887, 0.1193], ["Zn", "8f", 0, 0.239, 0.6105], ["B", "4c", 0, 0.9595, 0.25], ["B", "8f", 0, 0.1388, 0.6054]], "relaxed_in": "r²SCAN", "starting_structure": "a measured one from the Crystallography Open Database", "slab": {"atoms": 60, "thickness_A": 16.1, "surface_cell": {"a": 2.82, "b": 16.76, "gamma": 94.8}}}, "values": {"mean_surface_energy_J_per_m2": 1.64, "work_function_eV": [4.24, 4.63], "mean_tensile_surface_stress_averaged_over_directions_N_per_m": 2.3, "outer_atoms_move_out_from_slab_middle_A": [{"Zn": -0.21}, {"Zn": -0.15}]}, "ground_state": {"method": "r²SCAN", "program": "dft", "energy_above_hull_meV_per_atom": 0, "magnetic_order": "none"}, "run_times": {"this_property": ["The learned potential PET-OMat, first guess at the structure, which DFT may not use (30 atoms): 13 s on 4 vCPUs (AMD EPYC).", "The learned potential PET-OMat, screening and relaxations of candidate slabs, 4 runs: from 37 s (at most 112 atoms, 1 face) to 3.8 min (at most 163 atoms, 3 faces) on 16 vCPUs, summing to 8.0 min.", "r²SCAN relaxation in a fixed cell (30 atoms, 52 k-points, cell with vacuum, 5 steps): 2.6 min on 4 vCPUs (Intel Xeon Platinum 8223CL).", "r²SCAN relaxation in a fixed cell, 2 runs (60 atoms, 39 k-points, cell with vacuum): 4.0 min (6 steps) and 4.1 min (5 steps) on 16 vCPUs (Intel Xeon).", "r²SCAN single point, 3 runs (30 atoms): from 3.7 min (120 k-points, cell with vacuum) to 11 min (720 k-points) on 4 vCPUs (Intel Xeon), summing to 24 min.", "r²SCAN single point, 3 runs: from 2.2 min (30 atoms, 700 k-points) to 5.7 min (60 atoms, 80 k-points, cell with vacuum) on 16 vCPUs (Intel Xeon), summing to 13 min.", "Together these used 9.5 vCPU-hours.", "These runs were for 3 cuts of its faces together."]}}